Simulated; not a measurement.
{"formula": "Ba4Bi3NiO12", "space_group": "Im-3m", "property": "Bader charges", "method": {"name": "r²SCAN+U (U = 2.4 eV on Ni), with Bader's analysis of the density", "program": "our DFT code", "known_error": "In our tests on over 100 crystals, our DFT code's and VASP's mean charges of an element differed by 0.01 e in the median, and by about 0.3 e at most, in perchlorates, where our DFT code's match a calculation with all the electrons."}, "notes": ["A Bader charge is not an oxidation state: in a salt it's usually smaller, and in an alloy it also counts how the atoms share the space.", "Our own script averages the atoms' charges, and gives any maximum of the density on a bond between two like atoms of a non-metal or metalloid to those atoms.", "Electrons between the atoms, as in an electride, count as an atom's unless the density has a maximum there.", "The values leave out spin–orbit coupling.", "The remaining notes are on the crystal's structure and ground state.", "r²SCAN+U can choose the wrong magnetic order, or give one to a crystal that really has none."], "caution": "The crystal's structure or ground state is in some doubt; see the notes after the results.", "structure": {"cell": {"a": 8.484}, "sites": [["Ba", "8c", 0.25, 0.25, 0.25], ["Bi", "6b", 0, 0.5, 0.5], ["Ni", "2a", 0, 0, 0], ["O", "12d", 0.25, 0, 0.5], ["O", "12e", 0.2519, 0, 0]], "relaxed_in": "r²SCAN+U (U = 2.4 eV on Ni)", "starting_structure": "a calculated one from the Alexandria database"}, "values": {"mean_charges_e": {"Ba": 1.6, "Bi": 2.46, "Ni": 1.38, "O": -1.27}, "mean_basin_volumes_Å3": {"Ba": 23.1, "Bi": 12.5, "Ni": 9.4, "O": 13.8}}, "ground_state": {"method": "r²SCAN+U", "program": "our DFT code", "energy_above_hull_meV_per_atom": 17, "magnetic_order": "antiferromagnetic"}, "notes_on_the_results": {"notes": ["The remaining notes are on the crystal's structure and ground state.", "The crystal comes out as a metal with its U, which suits insulators: a U favours moments, and an order of charges or orbitals that would open a gap can be missed."]}, "run_times": {"this_property": ["Our DFT code, r²SCAN+U single point with Bader charges (40 atoms, 256 k-points, spin-polarised): 37 s on 16 vCPUs (AMD EPYC)."]}}